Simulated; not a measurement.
{"formula": "CsOCN", "space_group": "Ima2", "property": "orbital make-up of the electronic states", "method": {"name": "r²SCAN, with Löwdin's projections of the states", "program": "our DFT code", "known_error": "In our tests on 61 crystals, our DFT code and VASP agreed within 0.05 eV on a centre and 1 point on a share nine times in ten, but another choice of orbitals often changes a share by 10 to 60% of itself, and typically moves a centre by 0.1 eV, or by 0.3 for an early metal's d and 0.7 for a metal's p."}, "notes": ["Our DFT code projects the states on free atoms' orbitals, made orthogonal by Löwdin's method, and our own script averages over energy, so counts and shares are approximate.", "A shell's centre is the mean energy of the middle 80% of its filled states, over all its element's atoms, and its marks are the means around their 10% and 90% points. Its count includes its share of the bonds, so a formally empty shell has one too.", "What a shell has below the lowest energy that is counted, as in the 2s bands of N, O and F, is left out, so its count can be short.", "Energies are from the valence-band top, and states are counted down to −12 eV, or −17 for Cs 5p. A shell may have gaps between its marks, so its centre is a mean and needn't be a level. Weight in a distant band can pull a mark far out, and the centre too.", "The shares of the highest filled and the lowest empty state are means over any states that are degenerate with them. Those within 0.3 eV can differ, since a flatter band nearby can outweigh that state.", "The empty d shell of Cs isn't projected on, so the other atoms' shares take in part of that weight.", "These states are calculated without spin–orbit coupling, which would split Cs 5p.", "The remaining notes are on the crystal's structure and ground state.", "The gap in r²SCAN is typically 20 to 30% too narrow, by our tests."], "caution": "Some of these results are doubtful; see the notes after them.", "values": {"filled_shells": {"Cs 5p": {"electrons_per_atom": 6.0, "centre_eV": -6.28, "lower_mark_eV": -6.9, "upper_mark_eV": -5.3}, "C 2p": {"electrons_per_atom": 1.9, "centre_eV": -3.97, "lower_mark_eV": -5.3, "upper_mark_eV": -1.0}, "O 2p": {"electrons_per_atom": 4.7, "centre_eV": -3.57, "lower_mark_eV": -6.6, "upper_mark_eV": -0.1}, "N 2p": {"electrons_per_atom": 3.9, "centre_eV": -1.42, "lower_mark_eV": -4.3, "upper_mark_eV": -0.1}}, "shares_within_0.3_eV_of_the_valence_band_top_percent": {"N 2p": 53, "O 2p": 37, "C 2p": 7, "the rest": 3}, "shares_within_0.3_eV_of_the_conduction_band_bottom_percent": {"C 2p": 1, "O 2p": 1, "the rest": 98}, "shares_of_the_highest_filled_state_percent": {"N 2p": 53, "O 2p": 36, "C 2p": 7, "the rest": 4}, "shares_of_the_lowest_empty_state_percent": {"C 2p": 1, "O 2p": 1, "the rest": 99}}, "structure": {"cell": {"a": 8.002, "b": 6.498, "c": 6.57}, "sites": [["Cs", "4a", 0, 0, 0], ["C", "4b", 0.25, -0.001, 0.4986], ["O", "4b", 0.25, 0.6318, 0.1316], ["N", "4b", 0.25, 0.1258, 0.3683]], "relaxed_in": "r²SCAN", "starting_structure": "a calculated one from the Materials Project"}, "ground_state": {"method": "r²SCAN", "program": "our DFT code", "energy_above_hull_meV_per_atom": 13, "magnetic_order": "none"}, "notes_on_the_results": {"notes": ["The highest energy at which Cs 5p holds most of the states is −5.73 eV, with no empty range between that and the next filled states.", "The rest of the states lies in shells that aren't named, such as most elements' outer s, or in no orbital, as between the atoms. At the conduction-band bottom it is so large that the named shells are a poor description. Most metals' empty p shells aren't projected on, so their neighbours' counts and shares take in part of that weight.", "The remaining notes are on the crystal's structure and ground state.", "The crystal lies 13 meV per atom above another structure of this formula, one from our own calculations in space group R3c."]}, "run_times": {"this_property": ["Our DFT code, r²SCAN single point with density of states (8 atoms, 6×6×6 k-mesh, 12×12×12 k-mesh for the density of states): 28 s on 16 vCPUs (Intel Xeon)."]}}